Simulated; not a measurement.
{"formula": "Na3LiNp3Se8", "space_group": "R-3m", "property": "orbital make-up of the electronic states", "method": {"name": "r²SCAN+rVV10, with Löwdin's projections of the states", "program": "our DFT code", "known_error": "In our tests on 61 crystals, our DFT code and VASP agreed within 0.05 eV on a centre and 1 point on a share nine times in ten, but another choice of orbitals often changes a share by 10 to 60% of itself, and typically moves a centre by 0.1 eV, or by 0.3 for an early metal's d and 0.7 for a metal's p."}, "notes": ["Our DFT code projects the states on free atoms' orbitals, made orthogonal by Löwdin's method, and our own script averages over energy, so counts and shares are approximate.", "A shell's centre is the mean energy of the middle 80% of its filled states, over all its element's atoms, and its marks are the means around their 10% and 90% points. Its count includes its share of the bonds, so a formally empty shell has one too.", "Energies are from the valence-band top, and states are counted down to −12 eV, or −17 for Np 6d and Se 4p. A shell may have gaps between its marks, so its centre is a mean and needn't be a level. Weight in a distant band can pull a mark far out, and the centre too.", "In reality the 5f states of Np are much changed by spin–orbit coupling and by correlation, which are left out, so their figures are only a rough guide.", "The shares of the highest filled and the lowest empty state are means over any states that are degenerate with them. Those within 0.3 eV can differ, since a flatter band nearby can outweigh that state.", "The rest of the states lies in shells that aren't named, such as most elements' outer s, or in no orbital, as between the atoms. Most metals' empty p shells aren't projected on, so their neighbours' counts and shares take in part of that weight.", "The d shell of Np is wide enough to take in part of the neighbours' states, so its weight in the filled states can be too high.", "These states are calculated without spin–orbit coupling, which would split Se 4p.", "The remaining notes are on the crystal's structure and ground state.", "A partly filled 5f shell has several states in r²SCAN, and a calculation can end in one that is up to 0.1 eV per atom above the lowest, with another gap and another ranking of the magnetic orders.", "The ground state's moments on neptunium are the spins alone, without the orbital moments that spin–orbit coupling brings. The real moments on neptunium, and their order, may be quite different, or they may vanish.", "r²SCAN puts the filled 5f levels of neptunium too high and the empty ones too low, so the real gap may be much wider than r²SCAN's.", "r²SCAN+rVV10 can choose the wrong magnetic order, or give one to a crystal that really has none."], "structure": {"cell": {"a": 8.222, "c": 20.329}, "sites": [["Na", "9d", 0.5, 0, 0.5], ["Li", "3a", 0, 0, 0], ["Np", "9e", 0.5, 0, 0], ["Se", "6c", 0, 0, 0.2524], ["Se", "18h", 0.1628, 0.8372, 0.5917]], "relaxed_in": "r²SCAN+rVV10", "starting_structure": "a calculated one from the Alexandria database"}, "values": {"filled_shells": {"Np 6d": {"electrons_per_atom": 2.3, "centre_eV": null, "lower_mark_eV": null, "upper_mark_eV": -1.4}, "Np 5f": {"electrons_per_atom": 3.9, "centre_eV": -1.0, "lower_mark_eV": -1.9, "upper_mark_eV": -0.4}, "Se 4p": {"electrons_per_atom": 4.6, "centre_eV": -1.97, "lower_mark_eV": -3.3, "upper_mark_eV": -0.6}}, "shares_within_0.3_eV_of_the_valence_band_top_percent": {"Se 4p": 71, "Np 5f": 26, "Np 6d": 2, "the rest": 1}, "shares_within_0.3_eV_of_the_conduction_band_bottom_percent": {"Np 5f": 81, "Se 4p": 12, "Np 6d": 4, "the rest": 2}, "shares_of_the_highest_filled_state_percent": {"Se 4p": 78, "Np 5f": 21, "the rest": 1}, "shares_of_the_lowest_empty_state_percent": {"Np 5f": 87, "Se 4p": 6, "Np 6d": 5, "the rest": 2}}, "ground_state": {"method": "r²SCAN+rVV10", "program": "our DFT code", "energy_above_hull_meV_per_atom": 61, "magnetic_order": "antiferromagnetic"}, "notes_on_the_results": {"notes": ["Part of Np 6d lies far down, among the s bands, which pull its lower mark down to −12.0 eV, and can pull its centre too, which comes out at −3.73 eV, so neither is given as a value."]}, "run_times": {"this_property": ["Our DFT code, r²SCAN+rVV10 single point with density of states (30 atoms, 48 k-points, 245-point k-mesh for the density of states, spin-polarised): 13 min on 16 vCPUs (AMD EPYC)."]}}